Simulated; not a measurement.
{"formula": "SrBi2ScO6", "space_group": "R3", "property": "orbital make-up of the electronic states", "method": {"name": "r²SCAN, with Löwdin's projections of the states", "program": "our DFT code", "known_error": "In our tests on 61 crystals, our DFT code and VASP agreed within 0.05 eV on a centre and 1 point on a share nine times in ten, but another choice of orbitals often changes a share by 10 to 60% of itself, and typically moves a centre by 0.1 eV, or by 0.3 for an early metal's d and 0.7 for a metal's p."}, "notes": ["Our DFT code projects the states on free atoms' orbitals, made orthogonal by Löwdin's method, and our own script averages over energy, so counts and shares are approximate.", "A shell's centre is the mean energy of the middle 80% of its filled states, over all its element's atoms, and its marks are the means around their 10% and 90% points. Its count includes its share of the bonds, so a formally empty shell has one too.", "What a shell has below the lowest energy that is counted, as in the 2s bands of N, O and F, is left out, so its count can be short.", "Energies are from the Fermi level, and states are counted down to −12 eV, or −17 for Bi 6s. A shell may have gaps between its marks, so its centre is a mean and needn't be a level. Weight in a distant band can pull a mark far out, and the centre too.", "Densities of states are of both spins, and are converged to about 5%, except beside narrow peaks and in dips. Those at the Fermi level are averaged over about 0.1 eV, so beside a steep edge they take in its tail.", "The rest of the states lies in shells that aren't named, such as most elements' outer s, or in no orbital, as between the atoms. Most metals' empty p shells aren't projected on, so their neighbours' counts and shares take in part of that weight.", "The empty d shell of Sr is projected on for the shares, and not for the counts.", "The d shells of Sr and Sc are wide enough to take in part of the neighbours' states, so their weight in the filled states and at the Fermi level can be too high.", "These states are calculated without spin–orbit coupling, which would split Bi 6p.", "The remaining notes are on the crystal's structure and ground state.", "Without a U, r²SCAN can turn an insulating oxide or halide with moments into a metal.", "r²SCAN can give a metal moments that are too large, or that the real one lacks, and can choose the wrong order."], "caution": "The crystal's structure or ground state is in some doubt; see the notes after the results.", "structure": {"cell": {"a": 5.852, "c": 15.33}, "sites": [["Sr", "3a", 0, 0, 0], ["Bi", "3a", 0, 0, 0.2193], ["Bi", "3a", 0, 0, 0.7286], ["Sc", "3a", 0, 0, 0.5173], ["O", "9b", 0.0124, 0.3836, 0.7918], ["O", "9b", 0.0827, 0.7046, 0.2837]], "relaxed_in": "r²SCAN", "starting_structure": "a calculated one from the Alexandria database"}, "values": {"filled_shells": {"Bi 6s": {"electrons_per_atom": 1.6, "centre_eV": -8.94, "lower_mark_eV": -10.8, "upper_mark_eV": -1.0}, "Bi 6p": {"electrons_per_atom": 1.3, "centre_eV": -4.47, "lower_mark_eV": -5.4, "upper_mark_eV": -2.8}, "Sc 3d": {"electrons_per_atom": 1.2, "centre_eV": -3.33, "lower_mark_eV": -5.3, "upper_mark_eV": -1.8}, "O 2p": {"electrons_per_atom": 5.0, "centre_eV": -3.01, "lower_mark_eV": -5.1, "upper_mark_eV": -1.6}}, "states_at_the_fermi_level_per_eV_per_atom": 0.059, "mean_states_per_eV_per_atom_in_ranges_from_the_fermi_level": {"−1.5 to 0 eV": 0.2, "−0.3 to 0 eV": 0.3, "0 to 0.3 eV": 0.12, "0 to 1.5 eV": 0.067}, "shares_at_the_fermi_level_percent": {"O 2p": 64, "Bi 6s": 23, "Bi 6p": 4, "Sc 3d": 4, "Sr 4d": 1, "the rest": 4}, "states_at_the_fermi_level_per_eV_per_atom_of_its_element": {"Sr 4d": 0.006, "Bi 6s": 0.069, "Bi 6p": 0.012, "Sc 3d": 0.022, "O 2p": 0.063}}, "ground_state": {"method": "r²SCAN", "program": "our DFT code", "energy_above_hull_meV_per_atom": 129, "magnetic_order": "ferromagnetic", "kind_of_order_is_decided_in_this_method": false}, "notes_on_the_results": {"notes": ["Within 1.5 eV of the Fermi level the density of states, per eV and atom and averaged over about 0.1 eV, is highest (0.42) at −0.95 eV. It stays above half of that from −1.18 to −0.73 eV. Within 1.5 eV of the Fermi level it is lowest (0.000) at the upper end of that range.", "The remaining notes are on the crystal's structure and ground state.", "The magnetic order is undecided, since the lowest states are too close to rank with confidence.", "By the formula's charges, its Bi has a partly filled s shell, so in the real crystal those ions may split into two valences, and have no moments. In our tests the lowest forms of BaBiO₃, SrBiO₃ and BiO₂ had two Bi sites and no moments."]}, "run_times": {"this_property": ["Our DFT code, r²SCAN single point with density of states, 2 runs (10 atoms, 8×8×8 k-mesh, 14×14×14 k-mesh for the density of states, spin-polarised): 87 to 97 s each on 16 vCPUs (AMD EPYC).", "Of these, the runs added for the analysis of the shells (methods run: r²SCAN) used 26 vCPU-minutes.", "Of these, the runs added for the analysis of the Fermi level (methods run: r²SCAN) used 23 vCPU-minutes.", "A calculation may also rest on runs that weren't added for it."]}}